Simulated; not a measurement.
{"film": "amorphous CaMgSi₂O₆", "guest": "K", "method": "Plane-wave PAW DFT in our DFT code, at Γ, in fixed periodic cells with one added atom of the guest. Many starts were proposed by a learned potential, and r²SCAN found every structure here, with a cutoff of 330 eV, coarse grids and a held total spin. Energies are single points at those structures, with a free spin and the program's search for lower electronic states, in r²SCAN, r²SCAN+rVV10 and PBEsol at 570 eV, and in HSE06 and DD-PBE0 at 510 eV. (The cutoffs are smooth, and the program's warnings quote their upper ends, 10% higher.) Another method may prefer another site, spin or path than r²SCAN's. DD-PBE0 is PBE0 with 1/ε∞ of exact exchange, here 0.38. A full shell with a wide gap was tested for a magnetic state only in r²SCAN. There is no spin–orbit coupling, and no thermal or zero-point term. A cell's highest filled and lowest empty Kohn–Sham levels are given where they lie at the guest, shifted for its images, which can put them outside the gap.", "cells": "The film is modelled by 6 periodic cells, with no surface, which were chosen from 8 for a low energy, a wide gap and few dangling bonds. First the learned potential PET-MAD-S 1.6 quenched them from the melt at a median rate of about 70 K/ps, with springs to keep hot anions from pairing. r²SCAN, in an earlier build of our DFT code, then aged each by keeping whichever of over 100 local disturbances lowered it, and r²SCAN+rVV10 relaxed it to zero stress. This record uses 2 of them.", "check_against_measurements": "We found no measured energy of solution or charge level to check these against. Ten ions' bonds in silica, two silicate glasses and As₂Se₃ were a mean of 3.7% from those in X-ray absorption, and mostly too long, which missed our mark of 3%. The measured ions have compensating charges nearby, which these lack, and six are in a glass of another composition.", "known_errors": "Cells scatter by a median 0.14 eV, and in 10 trials another seed's first search moved the stablest energy by a mean of 0.15 eV (each about 6% of a typical one), and at worst by 0.65 eV. In cells four times as large, 9 energies at charge +1 moved by a mean of 0.02 eV (about 1%), 16 at +2 by 0.10 eV (2%), and 10 at higher charges by 0.25 eV (5%), and at worst by 0.53 eV. About a tenth of charged sites have a potential that is centred away from the guest, and can be further off. VASP's r²SCAN, at the same structures, differed from 21 energies of solution by a mean of 0.04 eV (1.5%). A search twice as hard found a site over 0.1 eV lower for 16 of 81 charges, and ended that much higher for 3. Real films have rarer and deeper sites, and other defects, than a few small cells do, and their density may differ.", "film_alone": {"atoms_in_a_cell": {"Ca": 11, "Mg": 11, "O": 66, "Si": 22}, "density_g_per_cm3": 2.88, "r²SCAN_permittivity_at_Γ_as_a_median_of_three_cells": {"static": 7.91, "optical": 2.63}, "gap_at_Γ_eV": {"r²SCAN": 4.8, "r²SCAN+rVV10": 4.7, "PBEsol": 4.13, "HSE06": 5.9, "DD-PBE0": 7.95}}, "definitions": "An energy of solution is that of moving one atom from its own crystal (bcc K, relaxed in each semilocal method on a dense mesh), or from the vacuum, to the lowest site found in a cell. Any electrons go to or from the middle of that method's gap. A real contact sets another Fermi level, and each eV higher adds the charge × 1 eV, so a negative energy needn't mean that the metal dissolves. A charge is the whole cell's, and needn't be the guest's oxidation state. Its images are corrected by Kumagai and Oba's scheme. Charges from 0 to +1 were tried. A learned potential relaxed over 100 starts in a cell, in its voids and its bonds, and at each charge r²SCAN relaxed the lowest few and some others. The guest replaces no atom, so a slow reaction with the film could end lower. A charge has values only if r²SCAN leaves no loose electron, hole or spin in the film in at least half of the cells, though the film's own bonds may take up or give a pair of electrons. A level under 0 or over the gap lies in a band. Two of the film's atoms count as bonded up to 0.33 Å over their covalent radii's sum, unless both are Si, Ge, B or P and they share two or more N, O or C neighbours. A bond is listed as broken or made only if their distance also changes by over 0.5 Å, and a metal's contacts with metals, Si or Ge aren't listed.", "stablest_charge_at_mid-gap": {"r²SCAN": "+1", "r²SCAN+rVV10": "+1", "PBEsol": "+1", "HSE06": "+1", "DD-PBE0": "+1"}, "its_mean_energy_of_solution_eV": {"from_its_crystal": {"r²SCAN": -1.78, "r²SCAN+rVV10": -2.03, "PBEsol": -1.67}, "from_the_free_atom": {"r²SCAN": -2.62, "r²SCAN+rVV10": -2.95, "PBEsol": -2.59, "HSE06": -2.55, "DD-PBE0": -2.87}}, "references'_moments_μB": {"the_free_atom": 1.0}, "methods_agree_on": {"the_sign_from_its_crystal": true, "the_sign_from_the_free_atom": true}, "by_charge": {"+1": {"mean_from_its_crystal_eV": {"r²SCAN": -1.78, "r²SCAN+rVV10": -2.03, "PBEsol": -1.67}, "mean_from_the_free_atom_eV": {"r²SCAN": -2.62, "r²SCAN+rVV10": -2.95, "PBEsol": -2.59, "HSE06": -2.55, "DD-PBE0": -2.87}, "r²SCAN_lowest_sites": {"cell 1": {"from_its_crystal_eV": -2.21, "charge_correction_in_that_eV": 0.19, "film's_bonds_changed": {"broken": {"Ca–O": 4, "Mg–O": 1}, "made": {"Ca–O": 5, "Mg–O": 1}}, "neighbours_Å": "O 2.61, O 2.66, O 2.72, O 2.74, O 2.74, O 2.95, O 3.11, O 3.12", "guest's_Bader_charge_e": 0.85, "cell's_moment_μB": 0, "atoms_within_3.6_Å_of_the_guest_xyz": "O -0.11 0.70 -2.51; O -2.39 1.13 -0.28; O 0.01 0.70 2.63; O 1.84 -1.79 -0.97; O 0.64 -2.23 1.46; O 1.05 2.61 -0.89; O -1.49 -2.71 -0.28; O 3.11 0.11 0.25; Si 0.53 2.16 -2.33; Ca -2.10 1.51 2.02; Si 1.77 -2.74 0.40; Mg 0.60 -1.16 3.08; Si 3.22 -0.82 -1.08"}, "cell 2": {"from_its_crystal_eV": -1.34, "charge_correction_in_that_eV": 0.21, "film's_bonds_changed": {"broken": {"Ca–O": 5, "Mg–O": 3, "Si–O": 1}, "made": {"Ca–O": 4, "Mg–O": 2, "Si–O": 1}}, "neighbours_Å": "O 2.58, O 2.61, O 2.67, O 2.73, O 2.79, O 2.81, O 2.85, Mg 2.89, O 2.94, Mg 3.05", "guest's_Bader_charge_e": 0.84, "cell's_moment_μB": 0, "atoms_within_3.6_Å_of_the_guest_xyz": "O -0.85 2.33 0.73; O -1.61 -2.03 0.28; O -1.88 -0.09 1.89; O -1.32 0.25 -2.37; O 0.61 2.25 -1.52; O 2.04 -0.37 -1.90; O 0.31 -1.47 2.42; Mg 0.57 0.60 -2.77; O 2.49 -1.28 0.88; Mg 2.01 -2.10 -0.92; Si 0.25 3.09 -0.18; Si -0.80 -0.44 3.07; Si -2.76 -1.28 1.16; O 0.67 -3.36 -0.22; Si 1.98 -1.59 2.37"}}}}, "charges_with_no_value": {"0": "In r²SCAN an electron lies in the film, away from the guest, in most or all of the cells."}, "run_times": ["the guest's starting places, by geometry alone, 2 runs: 11 s each on 4 vCPUs (Intel Xeon).", "relaxations with a learned potential, and not DFT, 8 runs (111 atoms): 10 to 57 s each on one shared H100.", "relaxations at each charge, in r²SCAN at the searches' cutoff, in our DFT code, 2 runs (111 atoms): 517 to 852 s each on 8 vCPUs (AMD EPYC 9755).", "single points in r²SCAN, then r²SCAN+rVV10, then PBEsol, with the search for lower states, in our DFT code, 6 runs (110 to 111 atoms): 50 to 429 s each on 8 vCPUs (AMD EPYC, Intel Xeon).", "single points in HSE06, then DD-PBE0, with the search for lower states, in our DFT code, 2 runs (110 atoms): 20 to 23 s each on one H200.", "single points in HSE06, then DD-PBE0, with the search for lower states, in our DFT code, 4 runs (111 atoms): 15 to 46 s each on one H100.", "relaxations of the film with the guest taken out, in r²SCAN at the searches' cutoff, in our DFT code, 2 runs (110 atoms): 116 to 132 s each on 4 vCPUs (AMD EPYC).", "single points in r²SCAN, with the search for lower states, in our DFT code, 2 runs (110 atoms): 87 to 229 s each on 8 vCPUs (AMD EPYC 9755, Intel Xeon).", "relaxations at each charge, in r²SCAN at the searches' cutoff, in our DFT code (111 atoms): 67 s on 4 vCPUs (AMD EPYC 9755).", "the free atom in r²SCAN, in our DFT code (1 atoms): 40 s on 8 vCPUs (AMD EPYC).", "the free atom in r²SCAN+rVV10, in our DFT code (1 atoms): 37 s on 8 vCPUs (AMD EPYC).", "the free atom in PBEsol, in our DFT code (1 atoms): 19 s on 8 vCPUs (AMD EPYC).", "the free atom in HSE06, in our DFT code (1 atoms): 25 s on 8 vCPUs (AMD EPYC).", "the free atom in DD-PBE0, in our DFT code (1 atoms): 57 s on 8 vCPUs (AMD EPYC).", "the guest's own crystal, relaxed in r²SCAN, in our DFT code (1 atoms): 12 s on 8 vCPUs (AMD EPYC).", "the guest's own crystal, relaxed in r²SCAN+rVV10, in our DFT code (1 atoms): 15 s on 8 vCPUs (AMD EPYC).", "the guest's own crystal, relaxed in PBEsol, in our DFT code (1 atoms): 11 s on 8 vCPUs (AMD EPYC)."]}